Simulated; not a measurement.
{"formula": "InWO4", "space_group": "P2_1/c", "property": "band gap and magnetic moments under pressure", "method": {"name": "r²SCAN+U (U = 3 eV on W), from cells of slightly less and more volume with the shape and atoms relaxed, at 0 K", "program": "dft", "known_error": "In our tests of r²SCAN on nine mostly stiff crystals without moments, the gap's dE/d ln V was on average 1.0 eV from the measured one and its dE/dP 7 meV per GPa, though a soft crystal's error per GPa can be many times that, and those tests say nothing of a magnet's slopes."}, "notes": ["The slopes leave out spin–orbit coupling, which can change them.", "The remaining notes are on the crystal's structure and ground state.", "The gap in r²SCAN+U may be too narrow, but a U on Mo or W can also open a gap in a crystal that is really a metal.", "The magnetic orders were compared without spin–orbit coupling, which is strong on W, and can change which is lowest.", "r²SCAN+U can choose the wrong magnetic order, or give one to a crystal that really has none.", "A U can give moments to a compound with one d electron that really has none, as it does the metal SrVO₃, and VO₂, whose ions really pair."], "values": {"gap_slope_with_pressure_meV_per_GPa": 5.9, "gap_slope_with_log_volume_eV": -1.21, "least_direct_gap_slope_with_log_volume_eV": -2.37, "log_moment_slope_with_log_volume": 0.32, "hydrostatic_bulk_modulus_GPa": 205}, "structure": {"cell": {"a": 5.777, "b": 4.72, "c": 5.68, "beta": 110.22}, "sites": [["In", "2a", 0, 0, 0], ["W", "2d", 0.5, 0, 0.5], ["O", "4e", 0.1691, 0.1672, 0.3682], ["O", "4e", 0.3725, 0.7176, 0.6731]], "relaxed_in": "r²SCAN+U (U = 3 eV on W)", "starting_structure": "a calculated one from the Alexandria database"}, "ground_state": {"method": "r²SCAN+U", "program": "dft", "energy_above_hull_meV_per_atom": 38, "band_gap_eV": 0.94, "band_gap_with_spin_orbit_eV": 0.93, "magnetic_order": "antiferromagnetic"}, "notes_on_the_results": {"notes": ["With 2% less and more volume (steps of 0.02 in ln V), and the shape and atoms relaxed, in the same magnetic order, the pressure changes by +4.31 and −3.89 GPa, which is a bulk modulus of 205 GPa. Each 1% of volume changes a by 0.44%, b by 0.38% and c by 0.25%, and the angles too.", "The r²SCAN+U gap changes by +25 meV when squeezed and by −24 meV when stretched, so dE/d ln V is −1.21 eV and dE/dP is 5.9 meV per GPa.", "The least direct gap changes by +48 meV when squeezed and by −47 meV when stretched, so its dE/d ln V is −2.37 eV and its dE/dP is 11.6 meV per GPa.", "The integral of the spin density's size, which is 0.18 μB per atom, changes by −0.63% when squeezed and by +0.63% when stretched, so d ln m/d ln V is 0.32.", "The remaining notes are on the crystal's structure and ground state.", "The crystal lies 38 meV per atom above another structure of this formula, one built by analogy with a form of AlWO₄, in space group Cmmm."]}, "run_times": {"this_property": ["r²SCAN+U relaxation in a fixed cell, 7 runs (24 atoms, 144 k-points, spin-polarised): from 28 s (2 steps) to 52 s (5 steps) on 16 vCPUs (AMD EPYC), summing to 4.5 min.", "r²SCAN+U single point with band energies, 3 runs (24 atoms, 144 k-points, bands at 46 k-points, spin-polarised): 18 to 26 s each on 16 vCPUs (AMD EPYC), summing to 69 s.", "Together these used 90 vCPU-minutes."]}}